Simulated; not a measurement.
{"formula": "Ag2Mo2O7", "space_group": "P-1", "property": "the electronic and static permittivities, Born charges and optical vibrations at Γ", "method": {"name": "the dielectric response, starting from the crystal as relaxed in r²SCAN", "program": "our DFT code", "run_in": "r²SCAN", "as_run": ["Our DFT code calculated the response to a field and the vibrations at Γ by perturbation theory in r²SCAN, for the relaxed crystal. The k-mesh may be coarse for the vibrations. It wasn't refined further, since a small error in their forces would change the static permittivity by under 4%."], "by_quantity": ["birefringence: r²SCAN, of the electrons alone, at long wavelengths; in size", "refractive index: r²SCAN, of the electrons alone, at long wavelengths"], "in_general": "Perturbation theory gives the electronic permittivity and, except in most magnets, the Born charges. Where it can't take the ground state's functional, another stands in. Harmonic vibrations give the ions' part. Against measurements, r²SCAN's electronic permittivity was typically 5% off (HSE06's 2%), at worst 31% high or 66% low, and the top frequency 3%. Across 120 crystals, r²SCAN's static permittivity was typically 4% off below 20, and 21% above. Our DFT code gives the electrons' response and force constants. A repeat uses VASP. Our own scripts take slopes where runs give only forces or Berry phases, impose symmetry and sum rules, find the modes, and apply Gonze and Lee's formulas."}, "notes": ["Our DFT code calculated the response to a field and the vibrations at Γ by perturbation theory in r²SCAN, for the relaxed crystal. The k-mesh may be coarse for the vibrations. It wasn't refined further, since a small error in their forces would change the static permittivity by under 4%."], "values": {"electronic_permittivity": 5.48, "static_permittivity": 16.7, "refractive_index": 2.34, "birefringence": 0.243, "lowest_optical_vibration_at_Γ_in_cm⁻¹": 37, "highest_vibration_at_Γ_without_the_longitudinal_shift_in_cm⁻¹": 923, "highest_vibration_at_Γ_with_the_longitudinal_shift_in_cm⁻¹": 943}, "structure": {"cell": {"a": 6.07, "b": 7.523, "c": 7.672, "alpha": 111.51, "beta": 92.5, "gamma": 113.14}, "sites": [["Ag", "2i", 0.2061, 0.2135, 0.2255], ["Ag", "2i", 0.2266, 0.7286, 0.5428], ["Mo", "2i", 0.2408, 0.7295, 0.0433], ["Mo", "2i", 0.3293, 0.3247, 0.7472], ["O", "2i", 0.075, 0.3789, 0.8928], ["O", "2i", 0.1388, 0.7502, 0.8383], ["O", "2i", 0.1669, 0.0537, 0.6667], ["O", "2i", 0.2501, 0.3902, 0.5647], ["O", "2i", 0.3571, 0.6409, 0.2682], ["O", "2i", 0.374, 0.9904, 0.2174], ["O", "2i", 0.4955, 0.3347, 0.0329]], "relaxed_in": "r²SCAN", "starting_structure": "a measured one from the Crystallography Open Database"}, "notes_on_the_results": {"notes": ["Electronic permittivity ε∞, with the ions held: principal values of 4.93, 5.42 and 6.07, with a mean of 5.48. Well below the gap and above the vibrations, the mean gives a refractive index of 2.340, and the birefringence is 0.243.", "Born charges in e, as means over directions, with their range over an element's sites: Ag +1.29 to +1.38, Mo +5.48 to +5.73, O −2.77 to −1.43.", "Static permittivity, with the ions free and the cell held: principal values of 10.3, 15.5 and 24.2, with a mean of 16.7. Of the 11.2 that the ions add to the mean, 2.40 comes from the vibration at 62 cm⁻¹ (kinetic energy 74% Ag, 14% Mo and 12% O), 1.68 from that at 53 cm⁻¹ (74% Ag, 15% Mo and 11% O) and 1.41 from that at 219 cm⁻¹ (80% O and 12% Mo). The lowest vibration that adds 0.1 or more is at 45 cm⁻¹ (98% Ag), and adds 0.21. The polar vibrations' mean frequency, weighted by what each adds and taken over inverse squares, is 85 cm⁻¹.", "Optical vibrations at Γ, without the longitudinal shift, run from 37 to 923 cm⁻¹, and number 63. The lowest one's kinetic energy is 95% Ag, and the highest one's 89% O and 11% Mo. With the field that a long polar wave brings, the highest frequency in any direction is 943 cm⁻¹."]}, "run_times": {"this_calculation": ["Our DFT code, r²SCAN DFPT Γ-point phonons, permittivity and Born charges with their ground state (22 atoms, 64 k-points, further k-points of its own for the field's response): 92 s on 16 vCPUs (AMD EPYC)."]}}